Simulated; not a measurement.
{"property": "energy of a planar fault in a random alloy", "host": "Ir", "host_structure": "fcc", "alloy": "none", "fault": "intrinsic stacking fault on (1 1 1)", "series": ["The intrinsic stacking fault on (1 1 1) in fcc Ir(1−x)Rh(x)", "The intrinsic stacking fault on (1 1 1) in fcc Ir(1−x)Pt(x)"], "definition": "The energy is the excess over the same cell before it slips, for each unit of area. This is a pure end of the alloys' series, in their cell and settings, which are less converged than those of a pure crystal's own record.", "method": "r²SCAN, with plane waves and PAW, in a leaning periodic cell of 72 atoms with no vacuum, and one fault in its 13 Å. Its volume and atoms were relaxed. After each slip the atoms and the cell's height relaxed again. The plane waves faded out smoothly about a cutoff of 570 eV, with Gaussian smearing of 0.2 eV, and energies are taken to zero width. It was relaxed on 3×3×2 k-points, and its energy is on 6×6×4. The DFT code's search for lower electronic states ran on each final structure, on the coarser mesh, and included magnetic ones. PBEsol and RPBE repeated it as single points on r²SCAN's structures, at 330 and 330 eV. The structures were scaled by 0.996 for PBEsol and 1.011 for RPBE, which brings the pure host to that functional's own volume. There is no spin–orbit coupling, and no vibration or temperature.", "known_errors": "The changes from the pure host missed their check against six measured alloys, of Cu, Ag, Ni and Ge. All fell, as measured, but five fell too far, and the median error was 91% (19 mJ/m²). In Cu that can take the energy below zero, where the measured ones stay positive. The one semiconductor was GeSi, whose measured change is within its own error. Real alloys needn't be random. Denser k-meshes moved three metallic alloys' energies by about 2 mJ/m² or less, which is up to a third of a small one. Six pure metals in this short cell were within 3 mJ/m² of their own records, which is 16% for Ag. Dilute cells from different seeds can be alike, and then understate the error. ", "fault_energy_mJ_per_m2": {"r2SCAN": 456, "PBEsol": 405, "RPBE": 373}, "agreement": "The methods agree on the sign. They span 83, or 20% of their mean size.", "at_the_fault_r2SCAN": {"on_the_coarser_mesh_mJ_per_m2": 376, "expansion_along_the_normal_ang": 0.0, "bonds_across_a_plane": {"Ir–Ir": {"count": 36.0, "mean_ang": 2.741}}}, "before_the_slip_r2SCAN": {"a_ang": 3.845, "a_over_the_host's": 1.0, "bonds_in_the_cell": {"Ir–Ir": {"count": 432.0, "mean_ang": 2.719}}, "mean_bader_charges_e": {"Ir": 0.0}, "cell_ang": [[8.157, -4.709, 0.0], [0.0, 9.419, 0.0], [0.0, 0.0, 13.32]], "atoms_ang": ["Ir 1.359 0.785 1.110", "Ir 2.719 3.140 1.110", "Ir 4.078 0.785 1.110", "Ir 5.438 3.140 1.110", "Ir 6.797 0.785 1.110", "Ir 0.000 7.849 1.110", "Ir 1.359 5.494 1.110", "Ir 2.719 -1.570 1.110", "Ir 4.078 5.494 1.110", "Ir 5.438 -1.570 1.110", "Ir 6.797 -3.925 1.110", "Ir 0.000 3.140 1.110", "Ir 2.719 1.570 3.330", "Ir 4.078 3.925 3.330", "Ir 5.438 1.570 3.330", "Ir 6.797 3.925 3.330", "Ir 0.000 6.279 3.330", "Ir 1.359 -0.785 3.330", "Ir 2.719 6.279 3.330", "Ir 4.078 -0.785 3.330", "Ir 5.438 -3.140 3.330", "Ir 6.797 -0.785 3.330", "Ir 0.000 1.570 3.330", "Ir 1.359 3.925 3.330", "Ir 0.000 0.000 5.550", "Ir 1.359 2.355 5.550", "Ir 2.719 0.000 5.550", "Ir 4.078 2.355 5.550", "Ir 5.438 0.000 5.550", "Ir 6.797 2.355 5.550", "Ir 0.000 4.709 5.550", "Ir 1.359 7.064 5.550", "Ir 2.719 4.709 5.550", "Ir 4.078 -2.355 5.550", "Ir 5.438 4.709 5.550", "Ir 6.797 -2.355 5.550", "Ir 1.359 0.785 7.770", "Ir 2.719 3.140 7.770", "Ir 4.078 0.785 7.770", "Ir 5.438 3.140 7.770", "Ir 6.797 0.785 7.770", "Ir 0.000 7.849 7.770", "Ir 1.359 5.494 7.770", "Ir 2.719 -1.570 7.770", "Ir 4.078 5.494 7.770", "Ir 5.438 -1.570 7.770", "Ir 6.797 -3.925 7.770", "Ir 0.000 3.140 7.770", "Ir 2.719 1.570 9.990", "Ir 4.078 3.925 9.990", "Ir 5.438 1.570 9.990", "Ir 6.797 3.925 9.990", "Ir 0.000 6.279 9.990", "Ir 1.359 -0.785 9.990", "Ir 2.719 6.279 9.990", "Ir 4.078 -0.785 9.990", "Ir 5.438 -3.140 9.990", "Ir 6.797 -0.785 9.990", "Ir 0.000 1.570 9.990", "Ir 1.359 3.925 9.990", "Ir 0.000 0.000 12.210", "Ir 1.359 2.355 12.210", "Ir 2.719 0.000 12.210", "Ir 4.078 2.355 12.210", "Ir 5.438 0.000 12.210", "Ir 6.797 2.355 12.210", "Ir 0.000 4.709 12.210", "Ir 1.359 7.064 12.210", "Ir 2.719 4.709 12.210", "Ir 4.078 -2.355 12.210", "Ir 5.438 4.709 12.210", "Ir 6.797 -2.355 12.210"]}, "run_times": ["r²SCAN relaxation of the perfect crystal, in the DFT code (1 atoms): 14 s on 8 vCPUs (AMD EPYC).", "r²SCAN relaxation and single point of the perfect alloy, in the DFT code (72 atoms): 480 s on 16 vCPUs (AMD EPYC).", "r²SCAN relaxation and single point of the alloy, slipped on one plane, in the DFT code (72 atoms): 626 s on 16 vCPUs (AMD EPYC).", "PBEsol search for the perfect crystal's volume, in the DFT code (1 atoms): 5 s on 8 vCPUs (AMD EPYC).", "PBEsol single points on r²SCAN's structures, in the DFT code, 2 runs (72 atoms): 71 to 128 s each on 16 vCPUs (AMD EPYC).", "RPBE search for the perfect crystal's volume, in the DFT code (1 atoms): 4 s on 8 vCPUs (AMD EPYC).", "RPBE single points on r²SCAN's structures, in the DFT code, 2 runs (72 atoms): 86 to 208 s each on 16 vCPUs (AMD EPYC)."]}